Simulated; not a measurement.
{"formula": "Sr3Ag2Al7", "space_group": "R-3m", "property": "surface energy and work function", "of": {"face": "(1 0 -1 1)", "termination": "half a plane of Sr, with Al at 0.37 Å, Sr at 0.70 Å and Ag at 1.65 Å beneath it as cut"}, "method": {"name": "r²SCAN on a slab", "program": "dft", "known_error": "In our r²SCAN tests, work functions were 0.2 eV too low on average and up to 0.7 (37 faces of 16 crystals), and five elements' mean surface energies within 21% of measurement; compounds' are untested."}, "notes": ["The surface stress is rough: in our test on one face of a metal, it went from 0.8 to 1.9 N/m with the mesh and the thickness.", "The cut leaves half of one plane on each side, and a face that ends in a whole plane can have very different values.", "The cut breaks 26.2 Sr–Al (3.36 to 3.62 Å), 7.5 Al–Al (2.84 Å), 5.6 Sr–Ag (3.33 Å), 5.6 Sr–Sr (3.57 to 3.92 Å), 3.7 Ag–Al (2.79 Å) and 1.9 Ag–Ag (3.33 Å) bonds per nm², for the two new faces together.", "The slab is bare and stoichiometric. A learned potential (PET-OMat) chose its cut and starting positions, from which r²SCAN relaxed it. A reconstruction may have been missed, and no other thickness was tried."], "structure": {"cell": {"a": 5.764, "c": 27.346}, "sites": [["Sr", "3a", 0, 0, 0], ["Sr", "6c", 0, 0, 0.1433], ["Ag", "6c", 0, 0, 0.3359], ["Al", "3b", 0, 0, 0.5], ["Al", "18h", 0.164, 0.836, 0.2533]], "relaxed_in": "r²SCAN", "starting_structure": "a calculated one from the Alexandria database", "slab": {"atoms": 72, "thickness_A": 14.7, "surface_cell": {"a": 9.7, "b": 11.53, "gamma": 72.7}}}, "values": {"surface_energy_J_per_m2": 0.85, "work_function_eV": 2.6, "tensile_surface_stress_averaged_over_directions_N_per_m": 1.0, "outer_atoms_move_out_from_slab_middle_A": {"Sr": -0.23}}, "ground_state": {"method": "r²SCAN", "program": "dft", "energy_above_hull_meV_per_atom": 9, "magnetic_order": "none"}, "notes_on_the_results": {"notes": ["Another cut of this face gives 0.87 J/m², as the mean of its two sides."]}, "run_times": {"this_property": ["The learned potential PET-OMat, first guess at the structure, which DFT may not use (12 atoms): 10 s on 4 vCPUs (AMD EPYC).", "The learned potential PET-OMat, screening and relaxations of candidate slabs, 3 runs (at most 112 atoms): from 55 s (1 face) to 4.5 min (12 faces) on 16 vCPUs (AMD EPYC), summing to 6.6 min.", "r²SCAN relaxation in a fixed cell, 5 runs (cell with vacuum): from 18 s (24 atoms, 49 k-points, 4 steps) to 3.3 min (72 atoms, 16 k-points, 5 steps) on 16 vCPUs, summing to 7.0 min.", "r²SCAN single point, 10 runs: from 9 s (12 atoms, 800 k-points) to 2.5 min (72 atoms, 30 k-points, cell with vacuum) on 16 vCPUs, summing to 10 min.", "Together these used 6.5 vCPU-hours.", "These runs were for 5 cuts of its faces together."]}}